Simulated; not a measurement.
{"formula": "Rb2PtTeS", "space_group": "Imm2", "property": "band gap", "method": {"name": "HSE06, without phonons or spin–orbit coupling, but for the values that name the coupling", "program": "dft", "known_error": "In our tests on nine compounds of Pd, Pt or Ir without moments, none an oxide, fluoride or chloride, HSE06 missed the measured gap by 0.3 eV on average, either way."}, "notes": ["HSE06's band edges were sought on its k-mesh, at points where the ground state's bands lie at or near their edges, and where its own levels pointed to a narrower gap. So a place that symmetry doesn't fix is usually taken from those bands, and is only rough.", "The change that spin–orbit coupling makes to the gap is from HSE06 made self-consistent with it.", "Coordinates of k are in the reciprocal axes of the conventional cell."], "structure": {"cell": {"a": 3.804, "b": 10.296, "c": 7.684}, "sites": [["Rb", "4d", 0, 0.1927, 0], ["Pt", "2a", 0, 0, 0.4509], ["Te", "2b", 0, 0.5, 0.184], ["S", "2b", 0, 0.5, 0.7564]], "relaxed_in": "r²SCAN+rVV10", "starting_structure": "a calculated one from the Open Quantum Materials Database"}, "values": {"band_gap_eV": 1.98, "gap_type": "indirect", "valence_top_at": "near k = (0.48, 0, 0)", "conduction_bottom_at": "near k = (0.26, 0.04, 0.52)", "least_direct_gap_eV": 2.63, "least_direct_gap_at": "near k = (0.23, 0.04, 0.48)", "band_gap_with_spin_orbit_eV": 1.87, "least_direct_gap_with_spin_orbit_eV": 2.41}, "ground_state": {"method": "r²SCAN+rVV10", "program": "dft", "energy_above_hull_meV_per_atom": 42, "band_gap_eV": 1.26, "band_gap_with_spin_orbit_eV": 1.15, "magnetic_order": "none"}, "run_times": {"this_property": ["HSE06 single point with band energies, 2 runs (5 atoms): 9 s (45 k-points, bands at 4 k-points) and 33 s (135 k-points, bands at 9 k-points) on 16 vCPUs.", "HSE06+SOC single point with band energies (5 atoms, 45 k-points, bands at 4 k-points): 2.2 min on 16 vCPUs (Intel Xeon).", "Together these used 47 vCPU-minutes."]}}